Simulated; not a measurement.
{"formula": "Sc3CuSi3", "space_group": "C2/m", "property": "Bader charges", "method": {"name": "r²SCAN, with Bader's analysis of the density", "program": "our DFT code", "known_error": "In our tests on over 100 crystals, our DFT code's and VASP's mean charges of an element differed by 0.01 e in the median, and by about 0.3 e at most, in perchlorates, where our DFT code's match a calculation with all the electrons."}, "notes": ["Sites are numbered by element in the order of the structure's list, and are given only where an element's atoms differ by 0.05 e or more.", "A Bader charge is not an oxidation state: in a salt it's usually smaller, and in an alloy it also counts how the atoms share the space.", "Our own script averages the atoms' charges, and gives any maximum of the density on a bond between two like atoms of a non-metal or metalloid to those atoms.", "Electrons between the atoms, as in an electride, count as an atom's unless the density has a maximum there."], "structure": {"cell": {"a": 9.844, "b": 4, "c": 12.867, "beta": 110.26}, "sites": [["Sc", "4i", 0.0279, 0, 0.3785], ["Sc", "4i", 0.1026, 0, 0.9233], ["Sc", "4i", 0.2413, 0, 0.2229], ["Cu", "4i", 0.2582, 0, 0.6015], ["Si", "4i", 0.3699, 0, 0.4528], ["Si", "4i", 0.3834, 0, 0.9241], ["Si", "4i", 0.4673, 0, 0.7679]], "relaxed_in": "r²SCAN", "starting_structure": "a calculated one from the Alexandria database"}, "values": {"mean_charges_e": {"Sc": 1.5, "Cu": -0.63, "Si": -1.28}, "charges_of_unlike_sites_e": {"Sc1": 1.53, "Sc2": 1.47, "Sc3": 1.49, "Si1": -0.82, "Si2": -1.55, "Si3": -1.48}, "mean_basin_volumes_Å3": {"Sc": 11.6, "Cu": 15.7, "Si": 22.8}}, "ground_state": {"method": "r²SCAN", "program": "our DFT code", "energy_above_hull_meV_per_atom": 13, "magnetic_order": "none"}, "run_times": {"this_property": ["Our DFT code, r²SCAN single point with Bader charges (14 atoms, 441 k-points): 20 s on 16 vCPUs (AMD EPYC)."]}}